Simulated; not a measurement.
{"formula": "LaV0.75As0.25O4", "space_group": "P2_1/c", "property": "random alloy", "of": {"alloy": "LaV1-xAsxO4", "x": 0.25}, "method": {"name": "r²SCAN on a special quasirandom cell of 120 atoms, at 0 K and without the entropy of mixing; the gap is HSE06's without spin–orbit coupling, self-consistent on one k-point, plus what a dense mesh adds in the end members, and with degenerate band edges averaged", "program": "The DFT code, and icet 4.0 for the arrangement", "known_error": "In our tests on 35 oxides of early transition metals to which it gave over 4 eV, HSE06's gap was always wider than the measured one, mostly an edge of absorption, by 1.0 eV on average; in 15 alloys, mostly of tetrahedral semiconductors, its bowing was 0.2 eV off on average."}, "notes": ["A point with no name holds a band edge of an end member, and in the alloy may lie on a valley's slope.", "In our tests two codes' mixing energies differed by up to 1.3 meV per atom, which here would be 0.04 eV in the interaction parameter.", "The distances are means over each shared site's 4 nearest atoms.", "Coordinates of k are in the reciprocal axes of the conventional cell."], "structure": {"cell": {"a": 6.736, "b": 7.275, "c": 8.411, "beta": 125.86}, "sites": [["La", "4e", 0.1777, 0.1558, 0.2792], [{"V": 0.75, "As": 0.25}, "4e", 0.3124, 0.6644, 0.198], ["O", "4e", 0.1098, 0.6572, 0.6131], ["O", "4e", 0.1809, 0.0018, 0.7524], ["O", "4e", 0.3422, 0.6063, 0.0179], ["O", "4e", 0.3934, 0.2187, 0.1187]], "relaxed_in": "r²SCAN", "starting_structure": "one between the relaxed LaVO4 and LaAsO4, both begun in the structure of LaVO4, which is a measured one from the Crystallography Open Database"}, "values": {"band_gap_eV": 5.23, "band_gap_with_spin_orbit_eV": 5.23, "gap_type": "indirect", "valence_top_at": "zone-boundary point k = (0.5, 0, 0)", "conduction_bottom_at": "near k = (0.5, 0.38, 0)", "least_direct_gap_eV": 5.38, "gaps_to_the_conduction_edge_at_other_points_eV": {"near k = (0.33, 0.11, 0.2)": 5.36, "Γ": 5.39}, "bowing_at_this_x_eV": 2.58, "end_members_gaps_in_this_structure_eV": {"LaVO4": 5.15, "LaAsO4": 6.35}, "mixing_energy_meV_per_atom": -0.1, "interaction_parameter_eV_per_shared_site": -0.002, "formation_energy_eV_per_atom": -3.11, "density_g_per_cm3": 5.17, "volume_Å3_per_atom": 13.92, "volume_above_vegards_law_percent": 0.0, "mean_nearest_neighbour_distances_Å": {"V–O": 1.71, "As–O": 1.69}}, "ground_state": {"method": "r²SCAN", "program": "dft", "energy_above_hull_meV_per_atom": 7}, "notes_on_the_results": {"notes": ["The bowing is of the gap from zone-boundary point k = (0.5, 0, 0) to near k = (0.5, 0.38, 0), which is 5.15 eV in LaVO4 and 7.40 in LaAsO4.", "Among measured and predicted phases the hull is of LaVO4 (I4_1/amd) and LaAsO4 (P2_1/c), and lies 7 meV per atom below the end members in this structure, from which the mixing energy is taken.", "The structure is the supercell's average, in LaVO4's symmetry, and the atoms lie up to 0.06 Å from its sites. A learned potential took the relaxation's first steps, and DFT finished it.", "The formation energy is relative to double hcp La, black As (not its usual form), bcc V and O₂ molecules.", "The LaVO₄ on the hull lies 10 meV per atom below a measured form, which is in space group P2_1/c (COD 2300278)."]}, "run_times": {"this_property": ["The learned potential PET-OMat, first guess at the structure, which DFT may not use (24 atoms): 13 s on 4 vCPUs (AMD EPYC).", "r²SCAN single point, 2 runs (24 atoms): 12 s (36 k-points, spin-polarised) and 12 s (120 k-points) on 16 vCPUs (AMD EPYC).", "r²SCAN relaxation (24 atoms, 36 k-points, 6 steps): 10 s on 16 vCPUs (AMD EPYC).", "r²SCAN single point with band energies, 2 runs (24 atoms, 36 k-points): 10 s (bands at 46 k-points) and 13 s (bands at 90 k-points) on 16 vCPUs (AMD EPYC).", "The learned potential PET-MAD, first guess at the structure, which DFT may not use (24 atoms): 11 s on 4 vCPUs (Intel Xeon).", "r²SCAN single point, 2 runs (24 atoms): 15 s (36 k-points, spin-polarised) and 17 s (126 k-points) on 16 vCPUs (Intel Xeon).", "r²SCAN single point, 3 runs (24 atoms): from 16 s (40 k-points) to 46 s (36 k-points, spin-polarised) on 4 vCPUs (Intel Xeon), summing to 1.7 min.", "r²SCAN relaxation, 4 runs: from 6 s (24 atoms, 3×3×3 k-mesh, 7 steps) to 4.1 min (120 atoms, 2×2×2 k-mesh, 6 steps) on 16 vCPUs, summing to 4.5 min.", "r²SCAN single point with band energies, 3 runs: from 12 s (24 atoms, 36 k-points, bands at 21 k-points) to 43 s (120 atoms, 1 k-point, bands at 5 k-points) on 16 vCPUs (Intel Xeon), summing to 83 s.", "r²SCAN single point with band energies, 2 runs (24 atoms, 5 k-points, bands at 4 k-points): 9 to 17 s each on 4 vCPUs (Intel Xeon).", "The learned potential PET-MAD, relaxations of the shaken end members, with the choice of their supercell (120 atoms): 42 s on 4 vCPUs (Intel Xeon).", "HSE06 single point with band energies, 4 runs (24 atoms, bands at 4 k-points): from 30 s (20 k-points) to 59 s (5 k-points) on 16 vCPUs (Intel Xeon), summing to 2.9 min.", "icet and the learned potential PET-MAD, search for a special quasirandom structure, and its relaxation to start DFT from (120 atoms): 48 s on 4 vCPUs (Intel Xeon).", "r²SCAN+SOC single point with band energies, 2 runs (24 atoms, 5 k-points, bands at 4 k-points): 6 to 11 s each on 16 vCPUs.", "HSE06 single point with unfolded bands (120 atoms, 1 k-point, bands at 4 k-points): 54 min on 16 vCPUs (AMD EPYC).", "Together these used 17 vCPU-hours.", "Its runs, timed or not, include those on its pure end members."]}}